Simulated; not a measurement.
{"formula": "CsPa2O6", "space_group": "Fd-3m", "property": "Bader charges", "method": {"name": "r²SCAN, with Bader's analysis of the density", "program": "our DFT code", "known_error": "In our tests on over 100 crystals, our DFT code's and VASP's mean charges of an element differed by 0.01 e in the median, and by about 0.3 e at most, in perchlorates, where our DFT code's match a calculation with all the electrons."}, "notes": ["A Bader charge is not an oxidation state: in a salt it's usually smaller, and in an alloy it also counts how the atoms share the space.", "Our own script averages the atoms' charges, and gives any maximum of the density on a bond between two like atoms of a non-metal or metalloid to those atoms.", "Electrons between the atoms, as in an electride, count as an atom's unless the density has a maximum there.", "The values leave out spin–orbit coupling.", "The remaining notes are on the crystal's structure and ground state.", "Few compounds of Pa have been made, so a missing competing phase is likelier than usual.", "Without a U, r²SCAN can turn an insulating oxide or halide with moments into a metal.", "r²SCAN can give a metal moments that are too large, or that the real one lacks, and can choose the wrong order."], "caution": "The crystal's structure or ground state is in some doubt; see the notes after the results.", "values": {"mean_charges_e": {"Cs": 0.93, "Pa": 3.0, "O": -1.15}, "mean_basin_volumes_Å3": {"Cs": 42.9, "Pa": 15.7, "O": 18.1}}, "structure": {"origin_choice": 2, "cell": {"a": 11.411}, "sites": [["Cs", "8a", 0.125, 0.125, 0.125], ["Pa", "16d", 0.5, 0.5, 0.5], ["O", "48f", 0.4339, 0.125, 0.125]], "relaxed_in": "r²SCAN", "starting_structure": "a calculated one from the Alexandria database"}, "ground_state": {"method": "r²SCAN", "program": "our DFT code", "energy_above_hull_meV_per_atom": 123, "magnetic_order": "ferromagnetic", "kind_of_order_is_decided_in_this_method": false}, "notes_on_the_results": {"notes": ["The remaining notes are on the crystal's structure and ground state.", "The magnetic order is undecided, since the lowest states are too close to rank with confidence.", "The moments vanish in a run with spin–orbit coupling, so the magnetic order that is given may exist only without it."]}, "run_times": {"this_property": ["Our DFT code, r²SCAN single point with Bader charges (18 atoms, 6×6×6 k-mesh, spin-polarised): 50 s on 16 vCPUs (Intel Xeon)."]}}